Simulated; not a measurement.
{"defect": "interstitial O", "place": "7.4 Å into the 4H-SiC from interface 2, 4H-SiC(11-20) under SiO₂", "stack": "SiO₂ on 4H-SiC(11-20)", "series": ["interstitial O in a stack of SiO₂ on 4H-SiC(11-20), by its depth at interface 2, 4H-SiC(11-20) under SiO₂"], "model": "The clean cell has 247 atoms and is 10.7 × 10.1 Å in the plane. It repeats 15 Å of 4H-SiC and 11 Å of amorphous SiO₂, with no vacuum. In the plane the 4H-SiC has r²SCAN's lattice constant (a = 3.078 Å). The film is one small, fully bonded network of about 2.2 g/cm³, which stands in for the glass. Interface 1 has seven Si–O, four C–Si and three C–O bonds to the film. Interface 2 has seven Si–O, five C–Si and two C–O bonds to the film. The cell is one of 48 networks that were annealed by switching bonds under a model of springs, with four H atoms on chosen sorts of site. The learned potential PET-MAD relaxed the lowest, and r²SCAN chose among eight for a low energy, a clean gap, a small field in the channel and a usual density. The cell was aged until 47 anneals and pushes with PET-MAD proposed nothing that r²SCAN put 0.01 eV lower. r²SCAN then relaxed its atoms and its period. A real interface has many local structures, and this is only one.", "method": "Plane-wave PAW DFT in our DFT code, with waves that fade out about a cutoff of 510 eV and end at 561, the one k-point (¼, ¼, ¼) and 0.01 eV of Gaussian smearing. The meta-GGA r²SCAN and the screened hybrid HSE06 each relaxed all the atoms, at a fixed lattice. The learned potential PET-MAD, which knows no charge, relaxed 68 starts near this site and proposed 32 forms. Rough neutral single points, and then the relaxed states' orbitals, suggested which charges could be stable with the Fermi level between about -0.3 and 3.4 eV on HSE06's scale below. No charge past ±4 was tried, nor past ±2 in a cell that differs from the clean one only by an O atom or an added H. r²SCAN relaxed the likeliest forms, and some that were built by rule, with the charge +2, +1, 0, −1 or −2. In each charge that it held, it also relaxed any new form among the lowest two that another learned potential found from those forms and 32 or more distortions. That search had two rounds, whose starts and forms are counted together, repeats included. The second had more and other distortions, and handed up to twice as many forms to r²SCAN. HSE06 relaxed the lowest of them and further starts, with the charge +2, +1, 0, −1 or −2. Each charge's lowest state was then solved again, in every functional, with a free spin and a search for lower electronic states. A charge counts only if it stays at the defect. Its periodic images are removed by this study's own solution of Komsa and Pasquarello's model, with a Gaussian charge and a fitted dipole between layers of calculated permittivity, lined up at the far atoms. As a check, HSE06 relaxed each state again in a cell of twice the area, without that search. A layer's band edges are calculated apart, in the same functional on a k-mesh, and lined up by the potential at its inner atoms. They are the bulk material's, and lack a thin layer's confinement, though a monolayer's are those of the lone sheet. A crystal's have r²SCAN's shift from spin–orbit coupling, which nothing else has, and a glass's lie in the tails of its bands. No energy has vibrations or temperature.", "known_errors": "Against 10 measured levels of dangling bonds at Si and SiC under SiO₂, HSE06 was 0.58 eV off on average (28% of the gap). That failed our check, as it did no better between like cases than predicting no change. On Si its +1/0 levels were on average 0.31 eV too low (28%), and its 0/−1 levels 0.13 eV too high (12%). On SiC those of a C adatom over a second-layer C, which may not be the measured centre, were 2.01 eV too high (62%). On the hollow site, which was tried afterwards, its +1/0 level was 0.43 eV too low (13%), and its 0/−1 level 0.92 eV too high (28%). Against 46 measured levels of main-group defects in bulk crystals, placed in the middle of such stacks' channels, HSE06 gave a value for 43, and was 0.13 eV off on average (7% of the gap). That missed our marks, but beat predicting no change between like cases. Against 24 measured levels of transition metals placed likewise, HSE06 was 0.18 eV off on average (13% of the gap). That passed our check. Against 9 measured levels in insulators, which are less surely assigned, HSE06 gave a value for 7, and was 0.54 eV off on average (8% of the insulator's calculated gap), mostly too low. That missed our marks, but beat predicting no change between like cases. Against 36 measured valence offsets at insulators, HSE06 was 0.73 eV off on average (36% of their size), mostly too low. That missed our marks, but beat predicting no change between like cases. HSE06's isotropic hyperfine couplings were a median of 22% from 9 measured ones. That missed our marks, but beat predicting no change between like cases. A 4×4 k-mesh moved r²SCAN's formation energies of seven defects by up to 0.03 eV (about 1%) in a stack on Si that is 12 Å wide, and a Si vacancy's by 0.18 eV (about 5%) in one of 11 Å. The search for forms had one round unless the method says two, and it can miss a lower one, above all in a glass. After one round, a harder search put some charge over 0.1 eV lower in r²SCAN in 18 of 70 random defects, by 0.55 eV on average (19% of those formation energies) and up to 1.3. After two, a third round did so in 8 of 50 others, by 0.47 eV on average (23% of those formation energies) and up to 1.0. A state with fewer than two unpaired electrons had our DFT code's light search for lower electronic states, and its standard one lowered none of 180 such states. In 139 defects, VASP's r²SCAN levels on the same structures differed by 0.02 eV on average (0.8% of the first layer's HSE06 gap).", "notes": ["In r²SCAN the search found a lower electronic state for charge +2, whose energy is given without a relaxation of its own.", "In charge −2 it lies 5.3 Å into the 4H-SiC from interface 2, 4H-SiC(11-20) under SiO₂.", "At a level outside the gap of 4H-SiC, one of the two charges would in time give its carrier to those bands. It stays at the defect here, since this thin cell's gap is wider or its own atoms hold it."], "conventions": "Edges, levels and orbitals count from each functional's own valence edge of 4H-SiC, where that layer comes nearest to the defect. A formation energy has the Fermi level there, and exchanges atoms with O₂ molecules. Atoms keep their numbers in the clean stack. The near atoms' places count from the defect's centre, with z across the layers. Each is at its periodic image nearest that, so a bond may cross the cell's edge. An IAO charge is an atom's charge in our DFT code's intrinsic atomic orbitals. A distortion includes any shift of whole layers against each other, which so small a cell can exaggerate.", "band_edges_eV": {"HSE06": {"4H-SiC": {"valence": 0.0, "conduction": 3.13}, "amorphous SiO₂": {"valence": -2.14, "conduction": 5.34}}, "HISS": {"4H-SiC": {"valence": 0.0, "conduction": 3.67}, "amorphous SiO₂": {"valence": -2.46, "conduction": 6.08}}, "TASK": {"4H-SiC": {"valence": 0.0, "conduction": 2.96}, "amorphous SiO₂": {"valence": -1.95, "conduction": 6.54}}, "r²SCAN": {"4H-SiC": {"valence": 0.0, "conduction": 2.6}, "amorphous SiO₂": {"valence": -1.71, "conduction": 4.65}}, "G₀W₀ from HSE06, in the bulk crystal, on HSE06's scale, with no like correction to the defect's levels": {"known_error": "G₀W₀'s edges aren't shown to be better than the hybrids'. It has no vertex terms or vibrations, its gap of Si is 1.41 eV, or 26% over the 1.12 measured at room temperature, and a start from r²SCAN made seven crystals' gaps 6 to 15% narrower.", "4H-SiC": {"valence": -0.68, "conduction": 3.01}}}, "lowest held charges as the Fermi level rises through the gap of 4H-SiC": {"HSE06": ["+1", "0", "−2"], "HISS": ["+1", "0", "−2"], "TASK": ["0", "−2"], "r²SCAN": ["0", "−2"]}, "charge_transition_levels": [{"charges": "+2/+1", "eV": {"HSE06": -0.29, "HISS": -0.25, "TASK": -0.51, "r²SCAN": -0.45}, "against 4H-SiC": {"under the valence edge": ["HSE06", "HISS", "TASK", "r²SCAN"]}, "in_HSE06": {"both_charges_can_be_the_lowest": true, "mass_weighted_distortion_angstrom_root_u": 13.9, "note": "The two charges differ in their bonds, so the distortion and any relaxation energy include that rebonding, which may have a barrier.", "from the edges of 4H-SiC, eV": {"over_valence": -0.29, "under_conduction": 3.43}, "from the edges of amorphous SiO₂, eV": {"over_valence": 1.84, "under_conduction": 5.63}, "at the fixed atoms of charge +2": {"vertical_level_eV": 0.24, "relaxation_energy_eV": 0.53}, "eV in a cell of twice the area": -0.28}}, {"charges": "+1/0", "eV": {"HSE06": 0.25, "HISS": 0.64, "TASK": -0.05, "r²SCAN": -0.03}, "against 4H-SiC": {"in the gap": ["HSE06", "HISS"], "under the valence edge": ["TASK", "r²SCAN"]}, "in_HSE06": {"both_charges_can_be_the_lowest": true, "mass_weighted_distortion_angstrom_root_u": 18.0, "note": "The two charges differ in their bonds, so the distortion and any relaxation energy include that rebonding, which may have a barrier.", "from the edges of 4H-SiC, eV": {"over_valence": 0.25, "under_conduction": 2.88}, "from the edges of amorphous SiO₂, eV": {"over_valence": 2.39, "under_conduction": 5.08}, "at the fixed atoms of charge +1": {"vertical_level_eV": 2.07, "relaxation_energy_eV": 1.82}, "eV in a cell of twice the area": 0.26}}, {"charges": "0/−1", "eV": {"HSE06": 3.52, "HISS": 4.04, "TASK": 3.35, "r²SCAN": 3.02}, "against 4H-SiC": {"over the conduction edge": ["HSE06", "HISS", "TASK", "r²SCAN"]}, "in_HSE06": {"both_charges_can_be_the_lowest": false, "mass_weighted_distortion_angstrom_root_u": 0.9, "from the edges of 4H-SiC, eV": {"over_valence": 3.52, "under_conduction": -0.38}, "from the edges of amorphous SiO₂, eV": {"over_valence": 5.65, "under_conduction": 1.82}, "at the fixed atoms of charge −1": {"vertical_level_eV": 3.21, "relaxation_energy_eV": 0.31}, "eV in a cell of twice the area": 3.53}}, {"charges": "0/−2", "eV": {"HSE06": 2.57, "HISS": 2.96, "TASK": 2.18, "r²SCAN": 2.1}, "against 4H-SiC": {"in the gap": ["HSE06", "HISS", "TASK", "r²SCAN"]}, "in_HSE06": {"both_charges_can_be_the_lowest": true, "mass_weighted_distortion_angstrom_root_u": 12.8, "note": "The two charges differ in their bonds, so the distortion and any relaxation energy include that rebonding, which may have a barrier.", "from the edges of 4H-SiC, eV": {"over_valence": 2.57, "under_conduction": 0.57}, "from the edges of amorphous SiO₂, eV": {"over_valence": 4.7, "under_conduction": 2.77}, "eV in a cell of twice the area": 2.56}}, {"charges": "−1/−2", "eV": {"HSE06": 1.62, "HISS": 1.87, "TASK": 1.01, "r²SCAN": 1.18}, "against 4H-SiC": {"in the gap": ["HSE06", "HISS", "TASK", "r²SCAN"]}, "in_HSE06": {"both_charges_can_be_the_lowest": false, "mass_weighted_distortion_angstrom_root_u": 12.8, "note": "The two charges differ in their bonds, so the distortion and any relaxation energy include that rebonding, which may have a barrier.", "from the edges of 4H-SiC, eV": {"over_valence": 1.62, "under_conduction": 1.52}, "from the edges of amorphous SiO₂, eV": {"over_valence": 3.75, "under_conduction": 3.72}, "eV in a cell of twice the area": 1.59}}], "U = E(q+1) + E(q−1) − 2E(q), in eV, by q": {"+1": {"HSE06": 0.55, "HISS": 0.89, "TASK": 0.45, "r²SCAN": 0.42}, "0": {"HSE06": 3.26, "HISS": 3.4, "TASK": 3.4, "r²SCAN": 3.05}, "−1": {"HSE06": -1.9, "HISS": -2.18, "TASK": -2.34, "r²SCAN": -1.84}}, "charge_states": [{"charge": "+2", "formation_energy_eV": {"HSE06": 1.06, "HISS": 0.52, "r²SCAN": 1.44}, "in_HSE06": {"net_spin_moment_mu_B": 0, "atoms": [{"atom": "O248", "bonds_angstrom": {"C70": 1.32, "Si83": 1.824, "Si69": 1.875}, "bond_angles_degrees": [107.4, 113.0, 139.6], "iao_charge": -0.5}, {"atom": "Si69", "bonds_angstrom": {"C82": 1.811, "C76": 1.818, "C50": 1.845, "O248": 1.875}, "bond_angles_degrees": [93.6, 94.6, 112.4, 115.0, 115.2, 120.8], "iao_charge": 1.22, "iao_charge_in_the_clean_stack": 1.07}, {"atom": "C70", "bonds_angstrom": {"O248": 1.32, "Si51": 1.853, "Si71": 1.854}, "bond_angles_degrees": [112.1, 113.7, 134.1], "iao_charge": -0.14, "iao_charge_in_the_clean_stack": -1.05}, {"atom": "Si83", "bonds_angstrom": {"C102": 1.816, "C96": 1.821, "O248": 1.824, "C84": 1.863}, "bond_angles_degrees": [94.9, 95.1, 114.4, 114.4, 114.5, 119.8], "iao_charge": 1.21, "iao_charge_in_the_clean_stack": 1.05}], "new_bonds_angstrom": {"Si69–O248": 1.87, "C70–O248": 1.32, "Si83–O248": 1.82}, "broken_bonds_angstrom": {"Si69–C70": 2.6, "C70–Si83": 2.64}, "largest_move_of_a_host_atom_angstrom": {"within 5 Å": 0.6, "beyond": 0.12}, "localised_orbitals": [{"eV": 0.24, "spin": "both", "filling": 0.0, "share_on_the_near_atoms": 0.71, "largest_shares": {"C70": 0.49, "O248": 0.08}}], "included_correction_for_periodic_images_eV": 0.29, "near_atoms_angstrom": {"O248": [-0.02, -1.17, -0.02], "C70": [0.52, -0.46, -1.0], "Si83": [-0.78, -0.14, 1.27], "C84": [-0.62, 1.69, 0.99], "Si71": [2.29, -0.04, -0.65], "Si51": [-0.67, -0.03, -2.35], "Si65": [0.28, 2.37, -0.56], "C102": [0.25, -0.79, 2.62], "C96": [-2.47, -0.79, 1.02], "C72": [2.08, 1.82, -0.59], "C52": [-0.62, 1.82, -2.12], "Si69": [0.23, -2.98, -0.44], "C90": [2.91, -0.78, 0.95], "Si103": [2.03, -0.15, 2.53], "C64": [-2.37, -0.75, -2.1], "Si79": [-3.27, -0.13, -0.56], "C82": [1.18, -3.35, 1.06], "C76": [-1.55, -3.33, -0.53], "C50": [1.16, -3.22, -2.02]}}, "change of HSE06's formation energy in a cell of twice the area, eV": 0.03, "higher_forms_without_the_electronic_search": {"r²SCAN": [{"eV_higher": 0.14, "net_spin_moment_mu_B": 0, "new_bonds_angstrom": {"Si51–O248": 1.81, "C70–O248": 1.36, "Si71–O248": 1.81}, "broken_bonds_angstrom": {"Si51–C70": 2.61, "C70–Si71": 2.58}}]}}, {"charge": "+1", "formation_energy_eV": {"HSE06": 0.77, "HISS": 0.27, "r²SCAN": 0.99}, "in_HSE06": {"net_spin_moment_mu_B": 1, "atoms": [{"atom": "O248", "bonds_angstrom": {"C76": 1.377, "Si75": 1.733, "Si95": 1.773}, "bond_angles_degrees": [105.9, 109.4, 144.6], "iao_charge": -0.55}, {"atom": "C76", "bonds_angstrom": {"O248": 1.377, "Si69": 1.815, "Si63": 1.817}, "bond_angles_degrees": [113.3, 113.4, 133.4], "iao_charge": -0.44, "iao_charge_in_the_clean_stack": -1.07}, {"atom": "Si75", "bonds_angstrom": {"O248": 1.733, "C94": 1.827, "C62": 1.843, "C66": 1.85}, "bond_angles_degrees": [88.5, 109.4, 110.4, 111.4, 117.2, 117.3], "iao_charge": 1.24, "iao_charge_in_the_clean_stack": 1.06}, {"atom": "Si95", "bonds_angstrom": {"O248": 1.773, "C88": 1.824, "C108": 1.825, "C96": 1.876}, "bond_angles_degrees": [95.4, 95.6, 112.7, 113.8, 118.1, 118.9], "iao_charge": 1.23, "iao_charge_in_the_clean_stack": 1.07}], "new_bonds_angstrom": {"Si75–O248": 1.73, "C76–O248": 1.38, "Si95–O248": 1.77}, "broken_bonds_angstrom": {"Si75–C76": 2.55, "C76–Si95": 2.53}, "largest_move_of_a_host_atom_angstrom": {"within 5 Å": 0.57, "beyond": 0.1}, "hirshfeld_spins": {"C76": 0.54, "O248": 0.09}, "hyperfine_couplings_MHz": [{"atom": "C76", "isotope": "C-13", "isotropic": 79.5, "principal_values": [5.8, 9.7, 223.1]}, {"atom": "Si69", "isotope": "Si-29", "isotropic": 33.9, "principal_values": [32.1, 33.2, 36.3]}, {"atom": "Si63", "isotope": "Si-29", "isotropic": 33.7, "principal_values": [31.9, 33.1, 36.1]}, {"atom": "Si75", "isotope": "Si-29", "isotropic": -29.1, "principal_values": [-32.8, -27.5, -27.0]}], "localised_orbitals": [{"eV": 2.05, "spin": "down", "filling": 0.0, "share_on_the_near_atoms": 0.73, "largest_shares": {"C76": 0.49}}], "included_correction_for_periodic_images_eV": 0.07, "near_atoms_angstrom": {"C70": [0.34, -0.7, -0.58], "Si83": [-0.6, -0.17, 0.98], "C84": [-0.63, 1.72, 1.0], "Si71": [2.1, -0.1, -0.58], "Si51": [-0.59, -0.1, -2.13], "Si65": [0.28, 2.36, -0.54], "C102": [0.26, -0.79, 2.53], "Si69": [0.48, -2.55, -0.61], "C96": [-2.38, -0.86, 0.95], "C72": [2.07, 1.79, -0.58], "C52": [-0.6, 1.78, -2.09], "C90": [2.94, -0.78, 0.97], "Si103": [2.04, -0.16, 2.52], "C64": [-2.39, -0.68, -2.17], "Si79": [-3.28, -0.16, -0.59], "C76": [-1.26, -2.96, -0.95], "C82": [1.15, -3.28, 0.98], "Si95": [-2.52, -2.71, 1.22], "Si63": [-2.4, -2.53, -2.3], "O248": [-1.82, -3.78, 0.0], "C66": [0.26, 4.28, -0.52], "C108": [-1.51, -3.33, 2.6], "Si75": [-1.55, 4.64, -0.44], "C94": [-2.44, 4.14, 1.08], "C62": [-2.38, 4.29, -2.05], "C88": [-4.23, -3.32, 1.03]}}, "change of HSE06's formation energy in a cell of twice the area, eV": 0.03, "higher_forms_without_the_electronic_search": {"r²SCAN": [{"eV_higher": 0.04, "net_spin_moment_mu_B": 1, "new_bonds_angstrom": {"Si63–O248": 1.75, "Si69–O248": 1.76, "C76–O248": 1.4}, "broken_bonds_angstrom": {"Si63–C76": 2.56, "Si69–C76": 2.54}}, {"eV_higher": 0.07, "net_spin_moment_mu_B": 1, "new_bonds_angstrom": {"Si69–O248": 1.77, "C70–O248": 1.39, "Si83–O248": 1.75}, "broken_bonds_angstrom": {"Si69–C70": 2.53, "C70–Si83": 2.57}}]}}, {"charge": "0", "formation_energy_eV": {"HSE06": 1.03, "HISS": 0.91, "r²SCAN": 0.96}, "in_HSE06": {"net_spin_moment_mu_B": 0, "atoms": [{"atom": "O248", "bonds_angstrom": {"C70": 1.395, "Si83": 1.589}, "bond_angles_degrees": [140.4], "iao_charge": -0.65}, {"atom": "C70", "bonds_angstrom": {"O248": 1.395, "Si69": 1.857, "Si51": 1.862, "Si71": 1.862}, "bond_angles_degrees": [88.6, 91.5, 116.8, 117.0, 117.5, 119.1], "iao_charge": -0.64, "iao_charge_in_the_clean_stack": -1.05}, {"atom": "Si83", "bonds_angstrom": {"O248": 1.589, "C102": 1.84, "C96": 1.841, "C84": 1.87}, "bond_angles_degrees": [85.1, 106.3, 108.4, 115.8, 117.4, 117.8], "iao_charge": 1.25, "iao_charge_in_the_clean_stack": 1.05}], "new_bonds_angstrom": {"C70–O248": 1.4, "Si83–O248": 1.59}, "broken_bonds_angstrom": {"C70–Si83": 2.81}, "largest_move_of_a_host_atom_angstrom": {"within 5 Å": 0.47, "beyond": 0.11}, "included_correction_for_periodic_images_eV": 0.0, "near_atoms_angstrom": {"O248": [0.0, 0.0, 0.0], "C70": [0.49, -0.92, -0.93], "Si83": [-0.84, 0.05, 1.35], "Si71": [2.18, -0.18, -0.69], "Si65": [0.24, 2.28, -0.48], "C84": [-0.73, 1.9, 1.16], "Si51": [-0.57, -0.19, -2.28], "C72": [2.06, 1.72, -0.59], "C102": [0.21, -0.74, 2.64], "C52": [-0.6, 1.7, -2.09], "C96": [-2.47, -0.75, 1.05], "Si69": [0.31, -2.73, -0.59], "C90": [2.91, -0.77, 0.95], "Si103": [2.0, -0.11, 2.5], "C64": [-2.36, -0.77, -2.1], "Si79": [-3.26, -0.12, -0.55], "C82": [1.15, -3.27, 1.0]}}, "change of HSE06's formation energy in a cell of twice the area, eV": 0.04, "higher_forms_without_the_electronic_search": {"r²SCAN": [{"eV_higher": 0.11, "net_spin_moment_mu_B": 0, "new_bonds_angstrom": {"Si51–O248": 1.58, "C70–O248": 1.4}, "broken_bonds_angstrom": {"Si51–C70": 2.82}}, {"eV_higher": 0.14, "net_spin_moment_mu_B": 0, "new_bonds_angstrom": {"C64–O248": 1.41, "Si79–O248": 1.59}, "broken_bonds_angstrom": {"C64–Si79": 2.81}}, {"eV_higher": 0.23, "net_spin_moment_mu_B": 0, "new_bonds_angstrom": {"Si75–O248": 1.6, "C76–O248": 1.41, "Si95–O248": 1.96}, "broken_bonds_angstrom": {"Si75–C76": 2.79}}, {"eV_higher": 0.28, "net_spin_moment_mu_B": 0, "new_bonds_angstrom": {"C70–O248": 1.41, "Si71–O248": 1.59}, "broken_bonds_angstrom": {"C70–Si71": 2.8}}, {"eV_higher": 0.38, "net_spin_moment_mu_B": 0, "new_bonds_angstrom": {"Si69–O248": 1.61, "C70–O248": 1.41, "Si83–O248": 1.97}, "broken_bonds_angstrom": {"Si69–C70": 2.79}}, {"eV_higher": 3.34, "net_spin_moment_mu_B": 2, "new_bonds_angstrom": {"Si37–O248": 1.95, "Si51–O248": 1.73, "Si63–O248": 1.99, "Si69–O248": 1.79}}]}}, {"charge": "−1", "formation_energy_eV": {"HSE06": 4.54, "HISS": 4.95, "r²SCAN": 3.98}, "in_HSE06": {"net_spin_moment_mu_B": 1, "atoms": [{"atom": "O248", "bonds_angstrom": {"C70": 1.4, "Si83": 1.626}, "bond_angles_degrees": [139.5], "iao_charge": -0.67}, {"atom": "C70", "bonds_angstrom": {"O248": 1.4, "Si69": 1.859, "Si51": 1.859, "Si71": 1.863}, "bond_angles_degrees": [89.3, 91.7, 116.2, 116.8, 117.0, 120.4], "iao_charge": -0.64, "iao_charge_in_the_clean_stack": -1.05}, {"atom": "Si83", "bonds_angstrom": {"O248": 1.626, "C102": 1.851, "C96": 1.852, "C84": 1.885}, "bond_angles_degrees": [82.2, 103.6, 105.3, 117.3, 119.0, 119.2], "iao_charge": 1.1, "iao_charge_in_the_clean_stack": 1.05}], "new_bonds_angstrom": {"C70–O248": 1.4, "Si83–O248": 1.63}, "broken_bonds_angstrom": {"C70–Si83": 2.84}, "largest_move_of_a_host_atom_angstrom": {"within 5 Å": 0.54, "beyond": 0.1}, "hirshfeld_spins": {"Si83": 0.15, "Si111": 0.07, "Si115": 0.06, "C102": 0.03}, "hyperfine_couplings_MHz": [{"atom": "Si83", "isotope": "Si-29", "isotropic": -71.6, "principal_values": [-105.0, -54.9, -54.9]}, {"atom": "C102", "isotope": "C-13", "isotropic": 38.5, "principal_values": [37.5, 37.7, 40.4]}, {"atom": "O248", "isotope": "O-17", "isotropic": -30.5, "principal_values": [-32.4, -29.6, -29.4]}, {"atom": "C96", "isotope": "C-13", "isotropic": 29.3, "principal_values": [28.4, 28.7, 30.8]}], "localised_orbitals": [{"eV": 3.35, "spin": "up", "filling": 1.0, "share_on_the_near_atoms": 0.38, "largest_shares": {"Si83": 0.14, "Si111": 0.06, "Si115": 0.05, "C102": 0.04}}], "included_correction_for_periodic_images_eV": 0.05, "near_atoms_angstrom": {"O248": [-0.02, 0.02, 0.02], "C70": [0.48, -0.91, -0.9], "Si83": [-0.87, 0.06, 1.41], "Si71": [2.18, -0.18, -0.68], "Si65": [0.24, 2.27, -0.48], "Si51": [-0.57, -0.19, -2.26], "C84": [-0.71, 1.92, 1.15], "C72": [2.06, 1.71, -0.59], "C102": [0.25, -0.77, 2.63], "C52": [-0.6, 1.7, -2.09], "C96": [-2.47, -0.78, 1.02], "Si69": [0.31, -2.73, -0.57], "C90": [2.92, -0.77, 0.95], "Si103": [2.01, -0.14, 2.5], "C64": [-2.36, -0.78, -2.11], "Si79": [-3.25, -0.14, -0.55], "C82": [1.16, -3.28, 0.99]}}, "change of HSE06's formation energy in a cell of twice the area, eV": 0.05, "higher_forms_without_the_electronic_search": {"HSE06": [{"eV_higher": 0.08, "net_spin_moment_mu_B": 1, "new_bonds_angstrom": {"Si65–O248": 1.95, "Si83–O248": 1.63, "C84–O248": 1.41}, "broken_bonds_angstrom": {"Si83–C84": 2.81}}], "r²SCAN": [{"eV_higher": 0.1, "net_spin_moment_mu_B": 1, "new_bonds_angstrom": {"Si65–O248": 1.94, "Si83–O248": 1.64, "C84–O248": 1.42}, "broken_bonds_angstrom": {"Si83–C84": 2.82}}, {"eV_higher": 0.48, "net_spin_moment_mu_B": 1, "new_bonds_angstrom": {"Si37–O248": 1.89, "Si51–O248": 1.73, "Si63–O248": 1.93, "Si69–O248": 1.79}}]}}, {"charge": "−2", "formation_energy_eV": {"HSE06": 6.16, "HISS": 6.82, "r²SCAN": 5.16}, "in_HSE06": {"net_spin_moment_mu_B": 0, "atoms": [{"atom": "O248", "bonds_angstrom": {"Si51": 1.763, "Si37": 1.777, "Si69": 1.792, "Si63": 1.792}, "bond_angles_degrees": [107.5, 108.4, 109.0, 110.2, 110.6, 111.1], "iao_charge": -0.9}], "new_bonds_angstrom": {"Si37–O248": 1.78, "Si51–O248": 1.76, "Si63–O248": 1.79, "Si69–O248": 1.79}, "largest_move_of_a_host_atom_angstrom": {"within 5 Å": 0.16, "beyond": 0.06}, "included_correction_for_periodic_images_eV": 0.3, "near_atoms_angstrom": {"C70": [0.34, -0.68, -0.44], "Si83": [-0.61, -0.12, 1.01], "C84": [-0.63, 1.77, 1.03], "Si71": [2.07, -0.13, -0.54], "Si51": [-0.61, -0.23, -2.09], "Si65": [0.27, 2.36, -0.55], "C102": [0.26, -0.76, 2.56], "C96": [-2.39, -0.77, 0.99], "Si69": [0.23, -2.62, -0.62], "C52": [-0.62, 1.73, -2.07], "C72": [2.07, 1.76, -0.57], "O248": [-0.61, -1.99, -2.07], "C90": [2.95, -0.77, 1.0], "Si103": [2.04, -0.15, 2.51], "C64": [-2.51, -0.68, -2.1], "Si79": [-3.3, -0.12, -0.56], "C82": [1.17, -3.28, 0.99], "Si63": [-2.29, -2.62, -2.09], "Si37": [0.24, -2.63, -3.49]}}, "change of HSE06's formation energy in a cell of twice the area, eV": 0.02, "higher_forms_without_the_electronic_search": {"r²SCAN": [{"eV_higher": 0.06, "net_spin_moment_mu_B": 0, "new_bonds_angstrom": {"Si63–O248": 1.78, "Si77–O248": 1.79, "Si79–O248": 1.77, "Si95–O248": 1.79}}]}}], "to_add_to_HSE06's_formation_energies_eV": {"with O from amorphous SiO₂ that is in equilibrium with the element Si": 4.29}, "agreement_of_the_functionals": {"formation_energies_of_one_sign": "5 of 5"}, "run_times": ["r²SCAN relaxation in our DFT code, 32 runs (247 to 248 atoms): 31 to 367 s each on 16 vCPUs (AMD EPYC, AMD EPYC 9755, Intel Xeon, Intel Xeon 6975P-C).", "search of the defect's forms with the learned potential PET-MAD, 2 runs (248 atoms): 462 to 501 s each on 16 vCPUs (AMD EPYC).", "r²SCAN single point with a search for lower states in our DFT code, 9 runs (247 to 248 atoms): 78 to 844 s each on 16 vCPUs (AMD EPYC, Intel Xeon).", "r²SCAN rough single points on the proposed forms in our DFT code, 8 runs (248 atoms): 58 to 129 s each on 16 vCPUs (AMD EPYC, Intel Xeon).", "relaxations with a learned potential, and not DFT, 10 runs (248 atoms): 8 to 17 s each on one shared H100.", "r²SCAN relaxation in our DFT code, 3 runs (247 to 248 atoms): 9 to 16 s each on one H100.", "r²SCAN single point with a search for lower states in our DFT code, 2 runs (248 atoms): 18 to 32 s each on one H100.", "HSE06 relaxation in our DFT code (247 atoms): 183 s on 16 vCPUs (AMD EPYC).", "HSE06 single point with a search for lower states in our DFT code (247 atoms): 29 s on one H200.", "HSE06 relaxation in our DFT code, 11 runs (248 to 495 atoms): 12 to 49 s each on one H100.", "HSE06 single point with a search for lower states in our DFT code, 8 runs (248 atoms): 25 to 37 s each on one H100.", "HISS single point with a search for lower states in our DFT code, 5 runs (248 atoms): 43 to 50 s each on one H100.", "HISS single point with a search for lower states in our DFT code (247 atoms): 47 s on one H200.", "TASK single point with a search for lower states in our DFT code, 5 runs (248 atoms): 10 to 14 s each on one H100.", "TASK single point with a search for lower states in our DFT code (247 atoms): 69 s on 16 vCPUs (AMD EPYC).", "HSE06 relaxation in our DFT code (494 atoms): 749 s on 32 vCPUs (AMD EPYC)."]}